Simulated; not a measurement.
{"formula": "Mg2NiGa6", "space_group": "C2/m", "property": "orbital make-up of the electronic states", "method": {"name": "r²SCAN, with Löwdin's projections of the states", "program": "our DFT code", "known_error": "In our tests on 61 crystals, our DFT code and VASP agreed within 0.05 eV on a centre and 1 point on a share nine times in ten, but another choice of orbitals often changes a share by 10 to 60% of itself, and typically moves a centre by 0.1 eV, or by 0.3 for an early metal's d and 0.7 for a metal's p."}, "notes": ["Our DFT code projects the states on free atoms' orbitals, made orthogonal by Löwdin's method, and our own script averages over energy, so counts and shares are approximate.", "A shell's centre is the mean energy of the middle 80% of its filled states, over all its element's atoms, and its marks are the means around their 10% and 90% points. Its count includes its share of the bonds, so a formally empty shell has one too.", "Energies are from the Fermi level, and states are counted down to −12 eV, or −17 for Ga 4s and Ga 4p. A shell may have gaps between its marks, so its centre is a mean and needn't be a level. Weight in a distant band can pull a mark far out, and the centre too.", "Densities of states are of both spins, and are converged to about 5%, except beside narrow peaks and in dips. Those at the Fermi level are averaged over about 0.1 eV, so beside a steep edge they take in its tail.", "The rest of the states lies in shells that aren't named, such as most elements' outer s, or in no orbital, as between the atoms. Most metals' empty p shells aren't projected on, so their neighbours' counts and shares take in part of that weight."], "values": {"filled_shells": {"Ni 3d": {"electrons_per_atom": 8.9, "centre_eV": -2.15, "lower_mark_eV": -3.4, "upper_mark_eV": -1.1}, "Ga 4s": {"electrons_per_atom": 1.1, "centre_eV": -6.46, "lower_mark_eV": -10.7, "upper_mark_eV": -1.6}, "Ga 4p": {"electrons_per_atom": 2.4, "centre_eV": -4.02, "lower_mark_eV": -8.9, "upper_mark_eV": -0.8}}, "states_at_the_fermi_level_per_eV_per_atom": 0.32, "mean_states_per_eV_per_atom_in_ranges_from_the_fermi_level": {"−1.5 to 0 eV": 0.43, "−0.3 to 0 eV": 0.34, "0 to 0.3 eV": 0.32, "0 to 1.5 eV": 0.32}, "shares_at_the_fermi_level_percent": {"Ga 4p": 54, "Ga 4s": 19, "Ni 3d": 15, "the rest": 11}, "states_at_the_fermi_level_per_eV_per_atom_of_its_element": {"Ni 3d": 0.44, "Ga 4s": 0.094, "Ga 4p": 0.26}}, "structure": {"cell": {"a": 9.426, "b": 5.346, "c": 6.006, "beta": 90.59}, "sites": [["Mg", "4i", 0.3355, 0, 0.096], ["Ni", "2a", 0, 0, 0], ["Ga", "4i", 0.1667, 0, 0.6854], ["Ga", "8j", 0.0863, 0.2524, 0.3193]], "relaxed_in": "r²SCAN", "starting_structure": "a calculated one from the Alexandria database"}, "ground_state": {"method": "r²SCAN", "program": "our DFT code", "energy_above_hull_meV_per_atom": 91, "magnetic_order": "none"}, "notes_on_the_results": {"notes": ["Within 1.5 eV of the Fermi level the density of states, per eV and atom and averaged over about 0.1 eV, is highest (0.71) at −1.40 eV. Within 1.5 eV of the Fermi level it is lowest (0.26) at +0.70 eV."]}, "run_times": {"this_property": ["Our DFT code, r²SCAN single point with density of states (9 atoms, 384 k-points, 2,156-point k-mesh for the density of states): 30 s on 16 vCPUs (AMD EPYC)."]}}